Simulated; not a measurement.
{"formula": "Co2Sn3Se3", "space_group": "R-3", "property": "band gap", "method": {"name": "HSE06, without phonons or spin–orbit coupling, but for the values that name the coupling", "program": "dft", "known_error": "In our tests on eight compounds of Cr, Fe, Co or Ni without moments, HSE06's gap was always wider than the measured one, by 0.5 to 2.3 eV, about as much as it lay above plain r²SCAN's."}, "notes": ["The change that spin–orbit coupling makes to the gap is from HSE06 made self-consistent with it.", "Coordinates of k are in the reciprocal axes of the conventional cell."], "values": {"band_gap_eV": 0.93, "gap_type": "indirect", "valence_top_at": "Γ", "conduction_bottom_at": "zone-boundary point k = (0, 1, 0.5)", "least_direct_gap_eV": 1.13, "least_direct_gap_at": "Γ", "band_gap_with_spin_orbit_eV": 0.93, "least_direct_gap_with_spin_orbit_eV": 1.13}, "structure": {"cell": {"a": 12.355, "c": 15.078}, "sites": [["Co", "6c", 0, 0, 0.243], ["Co", "18f", 0.0005, 0.4973, 0.7583], ["Sn", "18f", 0.0044, 0.838, 0.3396], ["Sn", "18f", 0.057, 0.2705, 0.9429], ["Se", "18f", 0.0116, 0.8372, 0.834], ["Se", "18f", 0.0553, 0.4496, 0.1043]], "relaxed_in": "r²SCAN", "starting_structure": "a calculated one from the Materials Project"}, "ground_state": {"method": "r²SCAN", "program": "dft", "energy_above_hull_meV_per_atom": 0, "band_gap_eV": 0.65, "band_gap_with_spin_orbit_eV": 0.65, "magnetic_order": "none"}, "run_times": {"this_property": ["HSE06 single point with band energies, 2 runs (32 atoms): 46 s (2×2×2 k-mesh, bands at 1 k-point) and 82 s (3×3×3 k-mesh, bands at 6 k-points) on 32 vCPUs (AMD EPYC).", "HSE06 single point (32 atoms, 3×3×3 k-mesh): 5.0 min on 32 vCPUs (AMD EPYC).", "HSE06+SOC single point with band energies (32 atoms, 2×2×2 k-mesh, bands at 1 k-point): 3.0 min on 32 vCPUs (AMD EPYC).", "Together these used 5.4 vCPU-hours."]}}